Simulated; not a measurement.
{"formula": "Sc3Ag2Zn9", "space_group": "Immm", "property": "orbital make-up of the electronic states", "method": {"name": "r²SCAN, with Löwdin's projections of the states", "program": "our DFT code", "known_error": "In our tests on 61 crystals, our DFT code and VASP agreed within 0.05 eV on a centre and 1 point on a share nine times in ten, but another choice of orbitals often changes a share by 10 to 60% of itself, and typically moves a centre by 0.1 eV, or by 0.3 for an early metal's d and 0.7 for a metal's p."}, "notes": ["Our DFT code projects the states on free atoms' orbitals, made orthogonal by Löwdin's method, and our own script averages over energy, so counts and shares are approximate.", "A shell's centre is the mean energy of the middle 80% of its filled states, over all its element's atoms, and its marks are the means around their 10% and 90% points. Its count includes its share of the bonds, so a formally empty shell has one too.", "In our tests against measurement (in arXiv:1505.05245 and arXiv:2007.11150), r²SCAN put the d states of Zn and Cd 1.6 to 3.2 eV too high.", "Energies are from the Fermi level, and states are counted down to −12 eV, or −17 for Sc 3d and Zn 3d. A shell may have gaps between its marks, so its centre is a mean and needn't be a level. Weight in a distant band can pull a mark far out, and the centre too.", "Densities of states are of both spins, and are converged to about 5%, except beside narrow peaks and in dips. Those at the Fermi level are averaged over about 0.1 eV, so beside a steep edge they take in its tail.", "The rest of the states lies in shells that aren't named, such as most elements' outer s, or in no orbital, as between the atoms. Most metals' empty p shells aren't projected on, so their neighbours' counts and shares take in part of that weight.", "The d shell of Sc is wide enough to take in part of the neighbours' states, so its weight in the filled states and at the Fermi level can be too high."], "caution": "The crystal's structure or ground state is in some doubt; see the notes after the results.", "values": {"filled_shells": {"Sc 3d": {"electrons_per_atom": 2.2, "centre_eV": -1.64, "lower_mark_eV": -5.7, "upper_mark_eV": -0.2}, "Ag 4d": {"electrons_per_atom": 9.8, "centre_eV": -5.36, "lower_mark_eV": -6.7, "upper_mark_eV": -4.3}, "Zn 3d": {"electrons_per_atom": 10.0, "centre_eV": -7.59, "lower_mark_eV": -8.1, "upper_mark_eV": -6.9}}, "states_at_the_fermi_level_per_eV_per_atom": 0.48, "mean_states_per_eV_per_atom_in_ranges_from_the_fermi_level": {"−1.5 to 0 eV": 0.45, "−0.3 to 0 eV": 0.47, "0 to 0.3 eV": 0.5, "0 to 1.5 eV": 0.48}, "shares_at_the_fermi_level_percent": {"Sc 3d": 58, "Ag 4d": 1, "Zn 3d": 1, "the rest": 39}, "states_at_the_fermi_level_per_eV_per_atom_of_its_element": {"Sc 3d": 1.3, "Ag 4d": 0.049, "Zn 3d": 0.009}}, "structure": {"cell": {"a": 4.287, "b": 8.491, "c": 12.731}, "sites": [["Sc", "2a", 0, 0, 0], ["Sc", "4i", 0, 0, 0.2904], ["Ag", "4h", 0, 0.1835, 0.5], ["Zn", "2d", 0.5, 0, 0.5], ["Zn", "8l", 0, 0.2821, 0.1371], ["Zn", "8l", 0, 0.3592, 0.3337]], "relaxed_in": "r²SCAN", "starting_structure": "a calculated one from the Alexandria database"}, "ground_state": {"method": "r²SCAN", "program": "our DFT code", "energy_above_hull_meV_per_atom": 34, "magnetic_order": "none"}, "notes_on_the_results": {"notes": ["Within 1.5 eV of the Fermi level the density of states, per eV and atom and averaged over about 0.1 eV, is highest (0.74) at the upper end of that range. Within 1.5 eV of the Fermi level it is lowest (0.38) at the lower end of that range.", "The remaining notes are on the crystal's structure and ground state.", "The crystal's relaxation moved far from the starting structure."]}, "run_times": {"this_property": ["Our DFT code, r²SCAN single point with density of states (14 atoms, 9×9×9 k-mesh, 17×17×17 k-mesh for the density of states): 88 s on 16 vCPUs (AMD EPYC)."]}}